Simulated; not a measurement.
{"material": "amorphous SiO₂/largely crystalline HfO₂ with an oxide layer of 50% Ba and 50% Ta", "family": "dipole layers between amorphous silica and largely crystalline hafnia", "design": {"dopant": "Ta", "codopant": "Ba", "share": 50}, "added_cations_1e14_per_cm2": {"Ba": 3.63, "Ta": 3.63}, "method": "Learned potentials made this structure. NEP89 quenched the two films, and PET-MAD relaxed them, and then, with every mass set to 25 u, melted the middle of the stack at 5000 K, held it at 3200 K for 4.5 ps, cooled it to 1400 K in 9 ps and then to 100 K, and relaxed it. r²SCAN at 500 eV (PAW, Γ point, dipole correction) then relaxed it for up to 12 steps, towards 0.12 eV/Å. Atoms tagged 0 stayed where the potentials put them, and those tagged 2 moved as one body. The undoped stacks' and crystalline oxides' values were calculated beforehand in the DFT code, with the same PAW files. A threshold shift is the vacuum step of a blank, which is the same stack with a layer of HfO₂, less this stack's.", "check_against_measurements": "This method missed its check: for six elements, differences between mean shifts were 0.32 V off, where 0.25 was allowed and predicting no change gives 0.44. That supports a large change's direction, and not its size. The other quantities are unchecked. No measured shift was compared for Ba.", "limits": "There is no silicon channel, gate metal or fixed charge, and the layer was put at the interface by hand. The potentials have no explicit long-range electrostatics. PET-MAD's energies favour large dipoles more than r²SCAN's do, so it probably exaggerates differences between layers. The slab's free faces can set its gap. The melt's height is fixed by an assumed volume for each oxide, which the added thickness mostly repeats.", "note": "This is one small glass. Its step scatters from glass to glass by 0.6 to 1.2 V, depending on the layer, so only the mean of many is a prediction. A state's shares are as the DFT code divides it among the atoms, and another division would give other shares.", "zero_of_the_shifts": "The blank only adds HfO₂ to HfO₂, which should shift nothing, yet its vacuum step lies 0.26 ± 0.05 V from that of the stack with no layer, for an unknown cause. So the zero of these shifts is unsure by about that much, and those from the blank were mostly more negative than the measured ones.", "threshold_shift_of_all_cells_V": {"mean": -0.731, "standard_error": 0.082, "cells": 128, "mean_from_the_stack_with_no_layer": -0.466}, "r2SCAN": {"vacuum_step_hafnia_less_silica_eV": -1.271, "slab_gap_eV": 3.956, "highest_filled_state_shares": {"O": 0.95, "Si": 0.04, "Hf": 0.0, "Ta": 0.01, "Ba": 0.01}, "lowest_empty_state_shares": {"O": 0.4, "Si": 0.0, "Hf": 0.6, "Ta": 0.0, "Ba": 0.0}, "threshold_shift_V": -0.505, "largest_force_left_eV_per_angstrom": 0.119, "dopants": {"Ba": {"effective_coordination_number": 6.0, "oxygen_bond_angstrom": 2.697, "share_of_its_oxygens_on_Si": 0.38, "share_of_its_oxygens_on_Hf": 0.48}, "Ta": {"effective_coordination_number": 5.14, "oxygen_bond_angstrom": 1.958, "share_of_its_oxygens_on_Si": 0.17, "share_of_its_oxygens_on_Hf": 0.61}}, "Si_O_Si_bridges": 43, "oxygens_on_one_Si": 10, "O_O_bonds": 0}, "structure_from_the_learned_potentials": {"cell_angstrom": [10.5, 10.5, 30.0], "elements": "O O Si O Si Si Si O O O O Si O O O O O O O Si O Si O Si O Si Si O O Si O Si O O O O O Si O O Si O Si Si O O Si O O O O Si Si O O O Si O Si O O O O O O O O Si O Si Si O O O O O Hf O O Hf Hf Hf O O Hf O O O O O Hf O O Hf Hf Hf Hf O O O O O Hf O Hf O O O Hf O O O O O O O Hf Hf Hf Hf Hf O Hf Hf O O O O O O Hf O O Hf O O O Hf O O Hf O O O O Ta O O Ba O Ta O Ta O Ba O O Ba O O O O O Ta O Ba", "tags": "1010111001001001011010101001001001000011101110100000010011100111011000101121211111112112222112121211112112212112222211111121211111112111122111111111111111111111111111", "positions_angstrom": [[3.387, 1.11, 9.904], [4.858, 1.587, 7.615], [4.643, 6.378, 9.405], [4.294, 5.002, 6.693], [0.466, 2.999, 11.42], [2.367, 0.584, 11.08], [2.914, 1.371, 13.847], [9.667, 4.363, 6.098], [8.791, 8.791, 8.241], [1.084, 2.207, 15.962], [9.619, 6.216, 7.761], [8.195, 3.984, 6.718], [2.918, 5.68, 12.433], [8.882, 0.385, 5.146], [7.023, 5.058, 6.362], [9.588, 3.258, 10.576], [2.601, 3.229, 5.882], [9.796, 9.471, 11.824], [6.799, 3.714, 10.326], [2.325, 1.642, 5.982], [1.31, 5.79, 14.444], [7.65, 1.052, 5.992], [3.377, 0.651, 12.398], [9.894, 7.629, 8.497], [5.564, 8.819, 14.89], [5.708, 5.776, 6.95], [1.197, 8.036, 6.222], [9.513, 5.742, 12.985], [0.794, 8.129, 7.819], [0.125, 5.529, 6.667], [5.464, 6.258, 10.852], [8.999, 10.402, 8.247], [2.305, 1.253, 7.586], [1.682, 3.938, 10.906], [0.942, 1.291, 5.24], [7.701, 0.554, 7.544], [5.988, 5.991, 8.538], [3.509, 1.893, 8.492], [7.196, 10.208, 11.728], [7.603, 7.464, 12.472], [3.045, 4.75, 11.159], [0.524, 9.231, 5.369], [5.913, 4.658, 11.319], [0.503, 8.583, 11.253], [0.216, 3.184, 13.004], [8.339, 3.732, 8.315], [0.216, 6.673, 13.616], [3.242, 3.494, 8.502], [4.696, 9.592, 7.058], [5.389, 7.23, 6.288], [7.774, 2.646, 5.939], [4.857, 0.524, 6.357], [4.173, 8.086, 6.966], [8.478, 5.604, 10.528], [3.883, 7.493, 8.46], [3.593, 0.827, 5.373], [8.347, 4.077, 9.907], [8.112, 9.351, 16.888], [8.151, 6.039, 12.1], [1.544, 5.079, 7.327], [6.196, 0.616, 5.459], [6.942, 4.944, 12.56], [1.036, 1.502, 11.076], [10.383, 7.661, 10.058], [0.556, 6.672, 5.601], [9.038, 0.419, 9.82], [0.898, 7.592, 12.472], [10.387, 0.167, 5.726], [2.803, 8.039, 6.105], [2.924, 4.26, 7.097], [8.692, 0.13, 11.435], [10.269, 0.291, 7.337], [4.944, 2.825, 21.562], [8.391, 0.857, 21.994], [6.014, 4.554, 23.03], [2.882, 7.926, 15.985], [1.739, 6.3, 24.007], [2.482, 6.387, 22.134], [4.632, 6.28, 14.431], [1.596, 6.598, 20.257], [6.264, 6.648, 18.625], [2.884, 1.223, 17.046], [0.161, 8.23, 17.4], [8.426, 8.085, 21.949], [9.424, 1.051, 23.785], [7.544, 2.86, 20.423], [0.223, 4.961, 16.862], [6.012, 1.053, 23.037], [8.21, 2.801, 24.131], [3.068, 8.052, 23.968], [6.902, 6.306, 22.412], [5.068, 8.169, 17.907], [10.153, 5.987, 20.181], [1.739, 9.797, 24.01], [3.973, 8.071, 22.126], [6.902, 2.802, 22.412], [1.509, 2.601, 20.344], [8.208, 6.295, 24.127], [4.896, 6.32, 21.611], [6.876, 8.342, 19.811], [6.966, 0.522, 19.472], [0.512, 8.3, 20.445], [9.426, 4.552, 23.772], [1.624, 2.946, 18.333], [3.153, 4.938, 14.288], [3.064, 1.049, 23.958], [10.487, 2.793, 23.068], [8.303, 6.552, 18.393], [6.902, 9.803, 22.415], [8.464, 4.548, 22.072], [3.111, 8.229, 20.23], [8.207, 9.797, 24.138], [10.486, 6.299, 23.071], [10.486, 9.797, 23.08], [6.011, 8.053, 23.039], [0.699, 4.546, 24.844], [3.986, 4.562, 22.095], [3.975, 1.086, 22.126], [5.49, 9.746, 19.203], [8.681, 4.613, 19.856], [3.224, 4.541, 18.139], [3.02, 1.09, 20.274], [9.424, 8.052, 23.78], [8.97, 7.826, 19.889], [3.066, 4.553, 23.956], [10.123, 7.436, 14.919], [1.607, 10.458, 18.107], [0.442, 0.85, 20.656], [9.3, 9.748, 19.283], [3.936, 2.919, 17.211], [1.28, 6.799, 16.461], [2.59, 9.831, 22.175], [0.698, 1.052, 24.854], [8.941, 1.246, 19.978], [2.973, 5.297, 16.299], [3.196, 2.976, 13.861], [10.093, 3.121, 20.104], [1.738, 2.798, 24.005], [0.698, 8.046, 24.852], [5.058, 9.845, 21.326], [1.729, 9.893, 20.02], [2.626, 4.522, 20.299], [3.483, 0.728, 15.207], [2.504, 2.777, 22.172], [6.15, 6.329, 16.609], [10.35, 3.141, 17.159], [9.925, 0.182, 15.475], [3.289, 5.606, 9.798], [8.13, 9.268, 14.254], [9.26, 2.948, 15.494], [4.754, 7.544, 15.892], [2.046, 6.319, 18.374], [9.76, 9.909, 17.284], [9.577, 1.394, 17.965], [6.286, 2.486, 17.918], [4.475, 3.916, 11.427], [9.097, 1.103, 12.798], [5.243, 8.64, 12.291], [8.59, 3.848, 17.962], [1.824, 9.528, 10.898], [5.035, 5.03, 18.772], [1.355, 0.924, 13.733], [7.191, 5.899, 20.466], [10.246, 1.743, 14.275], [4.523, 0.41, 17.931], [8.327, 5.518, 15.708]]}, "structure_after_r2SCAN": {"cell_angstrom": [10.5, 10.5, 30.0], "elements": "O O Si O Si Si Si O O O O Si O O O O O O O Si O Si O Si O Si Si O O Si O Si O O O O O Si O O Si O Si Si O O Si O O O O Si Si O O O Si O Si O O O O O O O O Si O Si Si O O O O O Hf O O Hf Hf Hf O O Hf O O O O O Hf O O Hf Hf Hf Hf O O O O O Hf O Hf O O O Hf O O O O O O O Hf Hf Hf Hf Hf O Hf Hf O O O O O O Hf O O Hf O O O Hf O O Hf O O O O Ta O O Ba O Ta O Ta O Ba O O Ba O O O O O Ta O Ba", "tags": "1010111001001001011010101001001001000011101110100000010011100111011000101121211111112112222112121211112112212112222211111121211111112111122111111111111111111111111111", "positions_angstrom": [[3.357, 1.096, 9.893], [4.858, 1.587, 7.615], [4.612, 6.346, 9.378], [4.294, 5.002, 6.693], [0.388, 2.996, 11.334], [2.287, 0.584, 11.034], [2.743, 1.381, 13.79], [9.667, 4.363, 6.098], [8.791, 8.791, 8.241], [0.817, 2.283, 15.838], [9.619, 6.216, 7.761], [8.195, 3.984, 6.718], [2.699, 5.628, 12.333], [8.882, 0.385, 5.146], [7.023, 5.058, 6.362], [9.485, 3.255, 10.552], [2.601, 3.229, 5.882], [9.688, 9.471, 11.775], [6.702, 3.686, 10.292], [2.325, 1.642, 5.982], [1.103, 5.804, 14.375], [7.65, 1.052, 5.992], [3.256, 0.643, 12.375], [9.894, 7.629, 8.497], [5.302, 8.85, 14.727], [5.708, 5.776, 6.95], [1.197, 8.036, 6.222], [9.379, 5.766, 12.886], [0.794, 8.129, 7.819], [0.125, 5.529, 6.667], [5.382, 6.213, 10.838], [8.999, 10.402, 8.247], [2.305, 1.253, 7.586], [1.588, 3.905, 10.741], [0.942, 1.291, 5.24], [7.701, 0.554, 7.544], [5.988, 5.991, 8.538], [3.509, 1.893, 8.492], [7.092, 10.197, 11.591], [7.431, 7.453, 12.433], [2.932, 4.718, 11.066], [0.524, 9.231, 5.369], [5.807, 4.615, 11.296], [0.423, 8.604, 11.236], [0.139, 3.212, 12.912], [8.339, 3.732, 8.315], [0.046, 6.704, 13.542], [3.242, 3.494, 8.502], [4.696, 9.592, 7.058], [5.389, 7.23, 6.288], [7.774, 2.646, 5.939], [4.857, 0.524, 6.357], [4.173, 8.086, 6.966], [8.341, 5.615, 10.472], [3.883, 7.493, 8.46], [3.593, 0.827, 5.373], [8.251, 4.074, 9.894], [7.842, 9.405, 16.742], [8.004, 6.044, 12.038], [1.544, 5.079, 7.327], [6.196, 0.616, 5.459], [6.843, 4.909, 12.527], [0.959, 1.497, 11.003], [10.354, 7.638, 10.054], [0.556, 6.672, 5.601], [9.022, 0.449, 9.788], [0.808, 7.635, 12.468], [10.387, 0.167, 5.726], [2.803, 8.039, 6.105], [2.924, 4.26, 7.097], [8.596, 0.135, 11.366], [10.269, 0.291, 7.337], [4.567, 2.926, 21.372], [8.005, 0.965, 21.809], [5.631, 4.659, 22.834], [2.583, 8.025, 15.796], [1.356, 6.406, 23.811], [2.118, 6.483, 21.955], [4.376, 6.322, 14.249], [1.228, 6.684, 20.09], [5.916, 6.711, 18.445], [2.549, 1.306, 16.952], [-0.139, 8.281, 17.319], [8.049, 8.179, 21.758], [9.041, 1.157, 23.589], [7.172, 2.955, 20.217], [-0.038, 5.025, 16.738], [5.629, 1.159, 22.842], [7.827, 2.907, 23.936], [2.686, 8.157, 23.773], [6.519, 6.412, 22.216], [4.726, 8.226, 17.72], [9.799, 6.063, 20.001], [1.356, 9.903, 23.815], [3.593, 8.172, 21.944], [6.52, 2.908, 22.217], [1.135, 2.7, 20.184], [7.825, 6.401, 23.932], [4.523, 6.429, 21.409], [6.529, 8.41, 19.628], [6.602, 0.567, 19.348], [0.14, 8.371, 20.329], [9.043, 4.658, 23.576], [1.302, 3.009, 18.187], [2.928, 4.946, 14.198], [2.682, 1.155, 23.762], [10.104, 2.899, 22.873], [7.96, 6.605, 18.227], [6.519, 9.909, 22.22], [8.09, 4.63, 21.875], [2.731, 8.339, 20.049], [7.825, 9.903, 23.942], [10.104, 6.405, 22.876], [10.103, 9.903, 22.884], [5.629, 8.159, 22.843], [0.316, 4.652, 24.649], [3.614, 4.667, 21.913], [3.593, 1.195, 21.937], [5.124, 9.792, 19.048], [8.318, 4.705, 19.652], [2.914, 4.615, 18.009], [2.621, 1.192, 20.092], [9.041, 8.157, 23.585], [8.622, 7.9, 19.71], [2.684, 4.659, 23.761], [9.913, 7.48, 14.817], [1.194, 10.551, 17.967], [0.058, 0.962, 20.518], [8.975, 9.836, 19.148], [3.609, 2.994, 17.077], [1.019, 6.889, 16.337], [2.2, 9.936, 21.987], [0.316, 1.157, 24.658], [8.58, 1.329, 19.801], [2.791, 5.433, 16.191], [3.053, 2.978, 13.782], [9.728, 3.221, 19.867], [1.355, 2.904, 23.809], [0.315, 8.152, 24.656], [4.668, 9.939, 21.15], [1.322, 9.98, 19.881], [2.27, 4.612, 20.138], [3.259, 0.756, 15.173], [2.138, 2.881, 21.994], [5.836, 6.369, 16.451], [10.033, 3.224, 17.024], [9.702, 0.226, 15.352], [3.237, 5.601, 9.732], [7.891, 9.326, 14.154], [9.028, 3.023, 15.323], [4.447, 7.588, 15.708], [1.735, 6.396, 18.232], [9.487, 9.979, 17.162], [9.216, 1.469, 17.8], [5.962, 2.518, 17.716], [4.359, 3.892, 11.378], [8.945, 1.144, 12.687], [5.086, 8.668, 12.128], [8.247, 3.937, 17.744], [1.744, 9.531, 10.85], [4.72, 5.083, 18.641], [1.184, 0.949, 13.656], [6.838, 5.997, 20.289], [10.076, 1.794, 14.173], [4.171, 0.488, 17.825], [8.045, 5.61, 15.57]]}, "run_times": ["melt and quench of 2 cells with the learned potential PET-MAD, 64 runs (166 atoms): 1,967 to 9,373 s each on 4 vCPUs (AMD EPYC, Intel Xeon).", "r²SCAN relaxation, 128 runs (166 atoms): 128 to 1,095 s each on 16 vCPUs (AMD EPYC, Intel Xeon).", "HSE06 single point, 4 runs (166 atoms): 546 to 1,048 s each on 16 vCPUs (AMD EPYC, Intel Xeon)."]}